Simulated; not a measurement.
{"formula": "CoPt7", "space_group": "Fm-3m", "property": "Raman spectrum", "method": {"name": "harmonic modes at Γ, from force constants by displacements in r²SCAN", "program": "The DFT code, with our own scripts for the modes and their symmetries", "known_error": "In our tests on 8 metals, half of 23 measured Raman lines were met within 2.1%, but three were 13 to 15% off."}, "notes": ["Scattering by magnons is left out.", "The k-points can move a metal's low modes far: in our tests a denser mesh raised one by half in one metal, and made a large imaginary one real in another.", "The values leave out spin–orbit coupling.", "The remaining notes are on the crystal's structure and ground state.", "r²SCAN puts the magnetic metals Cr, Fe and Co too low in energy beside many of their compounds, so one that has been made can seem unstable, most of all where that element is among its competing phases.", "r²SCAN can give a metal moments that are too large, or that the real one lacks, and can choose the wrong order."], "structure": {"cell": {"a": 7.821}, "sites": [["Co", "4a", 0, 0, 0], ["Pt", "4b", 0.5, 0.5, 0.5], ["Pt", "24d", 0, 0.25, 0.25]], "relaxed_in": "r²SCAN", "starting_structure": "a calculated one from the Alexandria database"}, "values": {"lines_allowed_by_symmetry": 0, "strongest_line_cm-1": null, "strongest_line_percent_of_area": null, "strongest_line_efficiency_1e-9_per_cm_per_sr": 0, "total_efficiency_1e-9_per_cm_per_sr": 0, "lines": [], "optical_modes_by_where_symmetry_allows_them": {"infrared": "4T1u", "neither Raman nor infrared": "A2u + Eu + 2T2u"}}, "ground_state": {"method": "r²SCAN", "program": "dft", "energy_above_hull_meV_per_atom": 3, "magnetic_order": "ferromagnetic"}, "notes_on_the_results": {"notes": ["There is no first-order Raman line. Weaker scattering by pairs of phonons isn't calculated.", "A separate calculation of its harmonic spectrum, by frozen waves, found no imaginary mode at its own wavevectors."]}, "run_times": {"this_property": ["r²SCAN finite-difference Γ-point phonons with their ground state (8 atoms, 9×9×9 k-mesh, spin-polarised): 2.7 min on 16 vCPUs (Intel Xeon)."]}}